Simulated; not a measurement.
{"property": "core-level binding energies and their shifts (XPS)", "surface": "bare monoclinic ZrO₂(-111)", "species": "SiMe3Cl (chlorotrimethylsilane), after a reaction on the surface. It is split into C3H9Si (bonded to the surface's O) and Cl (bonded to the surface's Zr). Within the adsorbate 1 Si–Cl bond opened.", "structure_from": "r²SCAN+rVV10 in our DFT code relaxed it, after a search with a learned potential. That search was for the whole adsorbate and met this product on the way, so other products may lie lower, and the barrier to it wasn't calculated. In that functional it lies at -2.46 eV from the clean slab and the free adsorbate.", "series": ["Core levels of the products of the adsorption of trimethylsilyl compounds, Me3SiX, on bare monoclinic ZrO₂(-111), changing the group X", "Core levels of the products of the adsorption of the methylchlorosilanes on bare monoclinic ZrO₂(-111), changing the number of Cl", "Core levels of the products of the adsorption of SiMe3Cl on bare oxides, changing the oxide", "Core levels of the products of the adsorption of SiMe3Cl on monoclinic ZrO₂(-111), changing how the surface is ended"], "slab": "The slab was cut from the bulk crystal, with 3 trilayers, of which the lowest is held. Its back is bare and relaxed. Here its cell has 72 O, 36 Zr, Si, 3 C, 9 H and Cl in all, on 1.33 nm², which makes 0.75 of the added species per nm².", "definition": "A binding energy is the energy that takes one electron out of that atom's core shell, with the other electrons relaxed and the nuclei held, as in the main line of an X-ray photoelectron spectrum (XPS). It counts from the clean face's vacuum level, with the substrate's own lines held where they are on the clean face, as spectra are aligned in practice. A measured spectrum counts from the sample's Fermi level, and so lies several eV lower, so it's the distances between the lines here, the substrate's included, that compare with one. A shift is this line less the other, so that a positive one is a higher binding energy. Its initial-state part is the change in the depth of the shell's Kohn–Sham level without a hole, and its final-state part is the rest, which is negative where the hole is better screened. Satellites, multiplets and vibrations are left out.", "method": "Plane-wave PAW DFT in VASP 6.6.1, in r²SCAN, HSE06 and PBEsol, all on that one structure, with a cutoff of 450 eV, real-space projectors, Gaussian smearing of 0.05 eV, the Γ point, and the Coulomb kernel cut off across the vacuum. The PAW files are O, Zr_sv, Si_GW, C, H and Cl_GW. Each energy is the difference of two self-consistent total energies, with and without the hole (ΔSCF). The hole is spherical and has no spin, and the rest of the core is frozen. The runs have no spin. The electron leaves the slab. Our own classical correction turns the thin slab, with a hole in every cell, into a thick solid with one hole. It treats the hole as a charge in a layered dielectric (after Komsa and Pasquarello, Phys. Rev. Lett. 110, 095505, 2013), whose permittivity is the slab's own answer to a field in r²SCAN. With a hole the bands' fillings are held, with few or no empty bands, so VASP's warnings of too few bands and of their order are expected. The energy is minimised until a step gains under 3 meV, or for at most 16 steps (twice, if those still gain over 30), in PBEsol from the ground state's orbitals, and then in each other functional from the last one's. That aims at the state which grows out of the ground state, though where the hole pulls an empty level down, electrons can drift into it. Charges are Bader's, from critic2, and count the hole's own. They're only a rough guide to a shift, since a hole makes its atom's basin swell, and the border between two atoms of one element moves easily. So a species' gain of Bader electrons overstates what the hole draws from the slab, most of all where its atom is bonded to the surface. A bond here is a distance within about 0.4 Å of the sum of two covalent radii. For H that is 0.3 Å, so a line's fragment may be named without an H that bridges to the surface.", "scale": "The calculation gives only differences, so each functional is made to match one measured line of each element, which no shift depends on: Si 2p3/2 at 107.1 eV in SiH4 gas (our estimate from the 107.3 eV that Ozaki et al., 2016 give for Si 2p, which we take for the doublet's centre); Cl 2p3/2 at 207.39 eV in HCl gas (as given by Beach, 1985); C 1s at 290.84 eV in CH4 gas (as given by Wang and Chong, 2025); Zr 3d5/2 at 178.8 eV from the Fermi level in zirconium (as given by the X-Ray Data Booklet), with HSE06 made to match r²SCAN on ZrCl4 gas instead; O 1s at 539.9 eV in H2O gas (as given by Ozaki et al., 2016). ", "known_errors": "Our lab check was on OH, water and small molecules on oxides, half of them on TiO₂. r²SCAN missed 14 measured shifts between two lines of one element in one sample by 0.30 eV on average, or 11% of their mean size (HSE06 by 0.31 eV and PBEsol by 0.29 eV), and by 1.1 at most, and had the right sign in 14 of the 14 of 0.2 eV or more. It missed 4 distances between lines of unlike elements by 0.34 eV on average, or 0.16% (HSE06 by 0.26 eV and PBEsol by 0.53 eV), and by 0.5 at most. That met our own marks. It had no case like this one, with such a species on this sort of substrate, so these values' errors may be larger. A transition metal's own line in a compound is less sure: r²SCAN missed 6 measured shifts of Ti, Cr, Fe and Co between gases by 0.45 eV on average, or 18% (HSE06 by 0.30 eV). The scale of Zr is set in a metallic crystal, and carries over to other materials less well. On such scales r²SCAN's binding energies of gases were off from measurements by -0.1 to +0.1 eV for Sn, -1.2 to -0.3 eV for Ti, -1.1 to -0.3 eV for Cr, +0.3 to +0.4 eV for Fe and +0.2 to +0.9 eV for Co (at most 0.3%), and no other element was tested. A distance between such a line and another element's has that error too, and shifts between like compounds should be surer. On the molecules by which we chose the PAW files, r²SCAN's shifts differed on average from those of all-electron PySCF, whose whole core relaxes, by 0.18 eV for Si (7%; 6 molecules; 0.11 eV in the final-state part alone), 0.09 eV for Cl (3%; 7 molecules; 0.03 eV in the final-state part alone), 0.05 eV for C (1%; 10 molecules; 0.03 eV in the final-state part alone), 0.05 eV for Zr (2%; 4 molecules; 0.05 eV in the final-state part alone) and 0.03 eV for O (2%; 8 molecules; 0.05 eV in the final-state part alone). In tests on a few insulators and semiconductors, a line moved by 0.03 eV on average and 0.16 at most with the holes twice as far apart, at the same coverage (21 holes, in PBEsol); by 0.03 eV on average and 0.10 at most with a thicker slab (9 holes, in PBEsol); by 0.01 eV on average and 0.08 at most with a finer k-mesh (15 holes, in PBEsol); by 0.03 eV on average and 0.13 at most with a cutoff of 600 eV and exact projectors (9 holes, in r²SCAN). Between our thin slabs of one compound, the distance of the substrate's own lines from each other varies by up to about 0.4 eV (0.7 in SrTiO₃). No shift of a surface species from a free molecule was checked against measurements, and such a one also has the error of the face's vacuum level. The lines are for this coverage, and include the field of the species in the other cells. In three PBEsol tests outside metals, a quarter of the coverage moved a line by 0.14 to 0.37 eV, or 14 to 27% of the species' change to the vacuum level. A line also depends on its structure: bonds 0.02 Å shorter moved one molecule's Hf 4f by 0.22 eV.", "substrate": {"about": "Its own lines are of a hole on one atom near the clean slab's middle, which is only 4 Å under its outermost atoms, moved by their initial-state shifts to the mean of that element's atoms there.", "binding_energy_eV": {"Zr 3d5/2": {"r²SCAN": 186.73, "HSE06": 186.76, "PBEsol": 186.43}, "O 1s": {"r²SCAN": 535.15, "HSE06": 535.18, "PBEsol": 535.34}}, "standard_deviation_of_those_atoms'_levels_in_r²SCAN_eV": {"Zr": 0.09, "O": 0.29}, "electronic_permittivity_in_the_slab's_middle_in_r²SCAN": 4.9, "change_of_the_vacuum_level_from_the_clean_face's_in_r²SCAN_eV": -0.19}, "lines": [{"line": "Si 2p3/2", "atom": "Si1", "which_is": "Si in C3H9Si, bonded to 3 C, and to O of the surface", "atoms_like_it_with_itself": 1, "bond_lengths_ang": {"C": [1.86, 1.87, 1.87], "surface O": [1.66]}, "height_over_the_clean_face's_outermost_heavy_atom_ang": 1.7, "binding_energy_eV": {"r²SCAN": 105.87, "HSE06": 105.92, "PBEsol": 105.82}, "shifts": [{"from": "free SiMe3Cl's Si bonded to 3 C and Cl", "eV": {"r²SCAN": -1.04, "HSE06": -1.02, "PBEsol": -1.07}, "initial-state_part_in_r²SCAN_eV": -0.03, "final-state_part_in_r²SCAN_eV": -1.01}], "in_r²SCAN": {"bader_charge_without_and_with_the_hole_e": [2.9, 2.24], "species'_gain_of_bader_electrons_with_the_hole": 0.24, "correction_for_the_hole's_images_already_included_eV": 2.64}}, {"line": "Cl 2p3/2", "atom": "Cl2", "which_is": "Cl, bonded to 2 Zr of the surface", "atoms_like_it_with_itself": 1, "bond_lengths_ang": {"surface Zr": [2.58, 3.12]}, "height_over_the_clean_face's_outermost_heavy_atom_ang": 0.9, "binding_energy_eV": {"r²SCAN": 203.14, "HSE06": 203.15, "PBEsol": 203.22}, "shifts": [{"from": "free SiMe3Cl's Cl bonded to Si", "eV": {"r²SCAN": -2.18, "HSE06": -2.15, "PBEsol": -2.11}, "initial-state_part_in_r²SCAN_eV": -0.43, "final-state_part_in_r²SCAN_eV": -1.75}], "in_r²SCAN": {"bader_charge_without_and_with_the_hole_e": [-0.72, 0.01], "species'_gain_of_bader_electrons_with_the_hole": 0.24, "correction_for_the_hole's_images_already_included_eV": 2.4}}, {"line": "C 1s", "atom": "C3", "which_is": "C in C3H9Si, bonded to 3 H and Si", "atoms_like_it_with_itself": 3, "bond_lengths_ang": {"H": [1.09, 1.09, 1.09], "Si": [1.87]}, "height_over_the_clean_face's_outermost_heavy_atom_ang": 2.3, "binding_energy_eV": {"r²SCAN": 289.38, "HSE06": 289.43, "PBEsol": 289.39}, "shifts": [{"from": "free SiMe3Cl's C bonded to 3 H and Si", "eV": {"r²SCAN": -0.77, "HSE06": -0.74, "PBEsol": -0.81}, "initial-state_part_in_r²SCAN_eV": 0.28, "final-state_part_in_r²SCAN_eV": -1.05}], "in_r²SCAN": {"bader_charge_without_and_with_the_hole_e": [-0.7, -1.39], "species'_gain_of_bader_electrons_with_the_hole": 0.09, "range_of_the_like_atoms'_initial-state_shifts_from_this_one_eV": [-0.26, 0.1], "correction_for_the_hole's_images_already_included_eV": 2.72}}, {"line": "Zr 3d5/2", "atom": "Zr4", "which_is": "surface Zr bonded to 6 O, and to Cl of the species", "atoms_like_it_with_itself": 2, "bond_lengths_ang": {"O": [2.0, 2.03, 2.19, 2.23, 2.25, 2.25], "species Cl": [3.12]}, "height_over_the_clean_face's_outermost_heavy_atom_ang": -0.8, "binding_energy_eV": {"r²SCAN": 186.69, "HSE06": 186.72, "PBEsol": 186.38}, "shifts": [{"from": "the substrate's own line", "eV": {"r²SCAN": -0.04, "HSE06": -0.05, "PBEsol": -0.05}, "initial-state_part_in_r²SCAN_eV": -0.13, "final-state_part_in_r²SCAN_eV": 0.09}], "in_r²SCAN": {"bader_charge_without_and_with_the_hole_e": [2.64, 2.68], "range_of_the_like_atoms'_initial-state_shifts_from_this_one_eV": [0.0, 0.14], "correction_for_the_hole's_images_already_included_eV": 2.21}}, {"line": "O 1s", "atom": "O5", "which_is": "surface O bonded to 2 Zr, and to Si of the species", "atoms_like_it_with_itself": 1, "bond_lengths_ang": {"Zr": [2.17, 2.19], "species Si": [1.66]}, "height_over_the_clean_face's_outermost_heavy_atom_ang": 0.1, "binding_energy_eV": {"r²SCAN": 535.93, "HSE06": 535.95, "PBEsol": 536.03}, "shifts": [{"from": "the substrate's own line", "eV": {"r²SCAN": 0.78, "HSE06": 0.77, "PBEsol": 0.69}, "initial-state_part_in_r²SCAN_eV": 0.06, "final-state_part_in_r²SCAN_eV": 0.72}], "in_r²SCAN": {"bader_charge_without_and_with_the_hole_e": [-1.5, -0.89], "correction_for_the_hole's_images_already_included_eV": 2.42}}], "agreement_of_the_functionals": {"shifts_whose_sign_they_agree_on": 4, "shifts_whose_sign_they_disagree_on": 0, "other_shifts_within_0.1_eV_of_zero_in_one_or_more": 1, "their_mean_span": "0.06 eV, or 6% of the shifts' mean size"}, "clean_face's_top_atoms'_binding_energies_in_r²SCAN_eV": ["O bonded to 2 Zr, 0.0 Å deep: 534.21", "Zr bonded to 6 O, 1.4 Å deep: 186.75", "O bonded to 3 Zr, 0.4 Å deep: 534.88", "Zr bonded to 7 O, 1.4 Å deep: 186.50", "O bonded to 4 Zr, 2.1 Å deep: 535.05", "O bonded to 3 Zr, 0.9 Å deep: 534.73", "O bonded to 3 Zr, 2.5 Å deep: 534.99"], "structure": {"about": "In Å, with z along the outward normal. The atoms with lines are numbered, and the rest of the species and the slab's nearest atoms follow.", "cell_ang": [[11.97, 0.0, 0.0], [-4.981, 11.115, 0.0], [0.0, 0.0, 23.0]], "atoms": ["Si1 0.00 0.00 0.00", "Cl2 2.09 4.41 -0.83", "C3 -0.23 -1.77 0.55", "Zr4 4.67 4.66 -2.57", "O5 -0.01 0.06 -1.66", "C -1.47 1.04 0.52", "H -1.56 1.07 1.61", "H -1.38 2.08 0.19", "H -2.42 0.63 0.16", "C 1.59 0.70 0.65", "H 1.59 0.72 1.74", "H 2.44 0.09 0.33", "H 1.76 1.72 0.30", "H 0.56 -2.41 0.16", "H -0.21 -1.85 1.64", "H -1.19 -2.16 0.21", "O 6.24 3.78 -1.72", "O 5.65 3.97 -4.22", "Zr 1.12 -0.82 -3.29", "O 6.04 6.37 -2.63", "Zr -1.68 1.01 -2.69", "O 2.86 4.73 -3.87", "O 3.68 2.64 -2.47", "O 3.62 6.62 -2.24", "Zr 1.64 3.19 -3.06", "O -0.66 0.19 -4.19", "O 2.88 -0.88 -2.18", "O -0.16 -2.39 -2.87", "O -0.31 2.65 -2.62", "O -2.80 -0.88 -2.25", "O 9.20 2.84 -2.22", "O 0.38 5.01 -3.27", "O 2.01 1.15 -3.66", "Zr 7.30 2.98 -3.17", "Zr 1.70 6.61 -3.15", "Zr 4.80 8.13 -2.91", "O 0.57 7.40 -1.73"]}, "run_times": ["the ground state of a slab in VASP, in PBEsol and then r²SCAN and then HSE06, with its answer to a field (122 atoms): 2,833 s on 16 vCPUs (AMD EPYC).", "a core hole of a slab in VASP, in PBEsol and then r²SCAN and then HSE06, 5 runs (122 atoms): 1,221 to 2,972 s each on 16 vCPUs (AMD EPYC, Intel Xeon)."]}